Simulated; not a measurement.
{"formula": "LaP2", "space_group": "P2_1/c", "property": "band gap", "method": {"name": "HSE06, without phonons or spin–orbit coupling, but for the values that name the coupling", "program": "dft"}, "notes": ["Coordinates of k are in the reciprocal axes of the conventional cell."], "caution": "The crystal's structure or ground state is in some doubt; see the notes after the results.", "structure": {"cell": {"a": 4.158, "b": 6.688, "c": 10.311, "beta": 105.61}, "sites": [["La", "4e", 0.0815, 0.1833, 0.3596], ["P", "4e", 0.312, 0.6206, 0.4542], ["P", "4e", 0.4689, 0.1661, 0.6623]], "relaxed_in": "r²SCAN", "starting_structure": "a calculated one from the Alexandria database"}, "values": {"band_gap_eV": 0.26, "gap_type": "indirect", "valence_top_at": "zone-boundary point k = (0.5, 0, 0)", "conduction_bottom_at": "zone-boundary point k = (0, 0.5, 0.5)", "least_direct_gap_eV": 1.39, "least_direct_gap_at": "zone-boundary point k = (0.5, 0, 0)", "band_gap_with_spin_orbit_eV": 0.26}, "ground_state": {"method": "r²SCAN", "program": "dft", "energy_above_hull_meV_per_atom": 11, "band_gap_eV": 0.13, "magnetic_order": "none"}, "notes_on_the_results": {"notes": ["Spin–orbit coupling doesn't change the gap in r²SCAN on this structure, and so is taken not to change HSE06's.", "The remaining notes are on the crystal's structure and ground state.", "The crystal lies 11 meV per atom above another structure of this formula, a measured one (COD 1540873) in space group Cc."], "on_the_method": {"known_error": "In our tests on 27 semiconductors to which it gave under 1 eV, HSE06 missed the measured gap by 0.2 eV on average."}}, "run_times": {"this_property": ["HSE06 single point with band energies (12 atoms, 56 k-points, bands at 7 k-points): 39 s on 16 vCPUs (AMD EPYC).", "r²SCAN+SOC single point with band energies (12 atoms, 60 k-points, with a search for the band edges over many further k-points): 21 s on 16 vCPUs (AMD EPYC).", "Together these used 16 vCPU-minutes.", "Of these, the runs added for a study of the band edges with spin–orbit coupling (methods run: r²SCAN+SOC) used 5.6 vCPU-minutes.", "A calculation may also rest on runs that weren't added for it."]}}